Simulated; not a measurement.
{"formula": "Sr7Ru6O21", "space_group": "R3", "property": "electric field gradients and quadrupole couplings", "method": {"name": "r²SCAN", "program": "dft", "known_error": "In our tests on 74 crystals, none a known magnet or with a U, 83 quadrupole couplings lay typically 10% from the measured ones, but small ones can be far off, and in four salts with nearly degenerate d orbitals Fe's Mössbauer splittings were mostly 1.6 to 3 times too large."}, "notes": ["The gradients are for atoms at rest. Vzz is the tensor's principal value of largest size. A coupling is the size of eQVzz/h, for the isotope's tabulated quadrupole moment Q (Stone, IAEA, INDC(NDS)-0833, 2021). A site's number counts its element's sites in the structure's order.", "The gradients are those of the magnetic state, whose order, uneven filling of the orbitals or slight distortion can give a site a gradient or an asymmetry that the structure's symmetry forbids. Where it makes a site's atoms differ, the largest is given. An NQR line leaves out the hyperfine field of that order, which would split it.", "The remaining notes are on the crystal's structure and ground state.", "Without a U, r²SCAN can turn an insulating oxide or halide with moments into a metal.", "r²SCAN can give a metal moments that are too large, or that the real one lacks, and can choose the wrong order."], "caution": "The crystal's structure or ground state is in some doubt; see the notes after the results.", "structure": {"cell": {"a": 5.566, "c": 47.293}, "sites": [["Sr", "3a", 0, 0, 0], ["Sr", "3a", 0, 0, 0.0852], ["Sr", "3a", 0, 0, 0.2323], ["Sr", "3a", 0, 0, 0.468], ["Sr", "3a", 0, 0, 0.6156], ["Sr", "3a", 0, 0, 0.7021], ["Sr", "3a", 0, 0, 0.8503], ["Ru", "3a", 0, 0, 0.1601], ["Ru", "3a", 0, 0, 0.3055], ["Ru", "3a", 0, 0, 0.3956], ["Ru", "3a", 0, 0, 0.5405], ["Ru", "3a", 0, 0, 0.7788], ["Ru", "3a", 0, 0, 0.9222], ["O", "9b", 0.0034, 0.5333, 0.991], ["O", "9b", 0.004, 0.4616, 0.6107], ["O", "9b", 0.0035, 0.5483, 0.4705], ["O", "9b", 0.1215, 0.3348, 0.1841], ["O", "9b", 0.1241, 0.7883, 0.5641], ["O", "9b", 0.128, 0.3361, 0.4234], ["O", "9b", 0.1371, 0.8003, 0.0431]], "relaxed_in": "r²SCAN", "starting_structure": "a guess, made by putting other elements into another crystal's structure, and relaxing or resizing it with learned potentials"}, "values": {"sites": {"Sr1": {"Vzz_1e21_V_per_m2": 2.2, "asymmetry": 0.0, "isotope": "87Sr", "quadrupole_coupling_size_MHz": 16.2, "highest_NQR_line_MHz": 2.7}, "Sr2": {"Vzz_1e21_V_per_m2": 0.51, "asymmetry": 0.0, "isotope": "87Sr", "quadrupole_coupling_size_MHz": 3.78, "highest_NQR_line_MHz": 0.631}, "Sr3": {"Vzz_1e21_V_per_m2": 1.53, "asymmetry": 0.0, "isotope": "87Sr", "quadrupole_coupling_size_MHz": 11.3, "highest_NQR_line_MHz": 1.88}, "Sr4": {"Vzz_1e21_V_per_m2": 1.82, "asymmetry": 0.0, "isotope": "87Sr", "quadrupole_coupling_size_MHz": 13.4, "highest_NQR_line_MHz": 2.23}, "Sr5": {"Vzz_1e21_V_per_m2": 0.0}, "Sr6": {"Vzz_1e21_V_per_m2": 2.64, "asymmetry": 0.0, "isotope": "87Sr", "quadrupole_coupling_size_MHz": 19.5, "highest_NQR_line_MHz": 3.25}, "Sr7": {"Vzz_1e21_V_per_m2": 1.09, "asymmetry": 0.0, "isotope": "87Sr", "quadrupole_coupling_size_MHz": 8.06, "highest_NQR_line_MHz": 1.34}, "Ru1": {"Vzz_1e21_V_per_m2": -0.47, "asymmetry": 0.0, "isotope": "101Ru", "quadrupole_coupling_size_MHz": 5.27, "highest_NQR_line_MHz": 1.58}, "Ru2": {"Vzz_1e21_V_per_m2": -1.96, "asymmetry": 0.0, "isotope": "101Ru", "quadrupole_coupling_size_MHz": 21.8, "highest_NQR_line_MHz": 6.54}, "Ru3": {"Vzz_1e21_V_per_m2": -1.84, "asymmetry": 0.0, "isotope": "101Ru", "quadrupole_coupling_size_MHz": 20.4, "highest_NQR_line_MHz": 6.13}, "Ru4": {"Vzz_1e21_V_per_m2": -0.03}, "Ru5": {"Vzz_1e21_V_per_m2": -0.95, "asymmetry": 0.0, "isotope": "101Ru", "quadrupole_coupling_size_MHz": 10.5, "highest_NQR_line_MHz": 3.16}, "Ru6": {"Vzz_1e21_V_per_m2": -0.3, "asymmetry": 0.0, "isotope": "101Ru", "quadrupole_coupling_size_MHz": 3.32, "highest_NQR_line_MHz": 0.997}, "O1": {"Vzz_1e21_V_per_m2": 8.05, "asymmetry": 0.06, "Vzz_axis": "towards a neighbouring Ru", "isotope": "17O", "quadrupole_coupling_size_MHz": 4.98, "highest_NQR_line_MHz": 1.49}, "O2": {"Vzz_1e21_V_per_m2": 9.84, "asymmetry": 0.07, "Vzz_axis": "towards a neighbouring Ru", "isotope": "17O", "quadrupole_coupling_size_MHz": 6.09, "highest_NQR_line_MHz": 1.83}, "O3": {"Vzz_1e21_V_per_m2": 10.0, "asymmetry": 0.06, "Vzz_axis": "towards a neighbouring Ru", "isotope": "17O", "quadrupole_coupling_size_MHz": 6.21, "highest_NQR_line_MHz": 1.86}, "O4": {"Vzz_1e21_V_per_m2": 9.82, "asymmetry": 0.04, "Vzz_axis": "towards a neighbouring Ru", "isotope": "17O", "quadrupole_coupling_size_MHz": 6.08, "highest_NQR_line_MHz": 1.82}, "O5": {"Vzz_1e21_V_per_m2": 10.2, "asymmetry": 0.05, "Vzz_axis": "towards a neighbouring Ru", "isotope": "17O", "quadrupole_coupling_size_MHz": 6.34, "highest_NQR_line_MHz": 1.9}, "O6": {"Vzz_1e21_V_per_m2": 9.92, "asymmetry": 0.03, "Vzz_axis": "towards a neighbouring Ru", "isotope": "17O", "quadrupole_coupling_size_MHz": 6.14, "highest_NQR_line_MHz": 1.84}, "O7": {"Vzz_1e21_V_per_m2": 7.95, "asymmetry": 0.06, "Vzz_axis": "towards a neighbouring Ru", "isotope": "17O", "quadrupole_coupling_size_MHz": 4.92, "highest_NQR_line_MHz": 1.48}}}, "ground_state": {"method": "r²SCAN", "program": "dft", "energy_above_hull_meV_per_atom": 4, "magnetic_order": "ferrimagnetic"}, "notes_on_the_results": {"notes": ["By Löwdin's projections, O3's p orbital along the axis of Vzz holds 1.49 electrons, and the two across it 1.72 each on average; O5's p orbital along the axis of Vzz holds 1.49 electrons, and the two across it 1.73 each on average; O6's p orbital along the axis of Vzz holds 1.49 electrons, and the two across it 1.72 each on average. These counts move charge from anions to cations, so they compare only between sites with like neighbours, and to about 0.03 electron. In our tests such counts followed large changes of a gradient, but not always those of about 10%.", "At Sr5, Vzz is under 0.005 in size, and is counted as zero.", "At Sr1, Sr2, Sr3, Sr4, Sr6, Sr7, Ru1, Ru2, Ru3, Ru4, Ru5 and Ru6, a coarser mesh of k-points may change the gradient by up to a quarter, or by 0.04 × 10²¹ V/m² where it is small.", "At Ru4 the asymmetry comes out as 0.00, and 101Ru's coupling and highest NQR line as 0.344 and 0.103 MHz. Only Vzz is given as a value, and it shows only that the gradient is near zero, since in a metal so small a one may be mostly the k-mesh's noise.", "The remaining notes are on the crystal's structure and ground state.", "The crystal's structure is within 0.1 Å of space group R32.", "The crystal's relaxation began in space group R-3 with 34 atoms in the primitive cell, and didn't keep that symmetry.", "The ground state leaves out spin–orbit coupling, which is strong on Ru, and can change or remove the moments, and with them the order and any gap."]}, "run_times": {"this_property": ["r²SCAN single point with electric field gradients, 2 runs (34 atoms, spin-polarised): 56 s (128 k-points) and 1.8 min (324 k-points) on 16 vCPUs (AMD EPYC).", "r²SCAN single point (34 atoms, 324 k-points, spin-polarised): 2.8 min on 16 vCPUs (AMD EPYC).", "Together these used 89 vCPU-minutes."]}}